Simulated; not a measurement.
{"material": "amorphous Sc₀.₆Nb₀.₄O₁.₃₈N₀.₃₅ on GaN", "family": "amorphous insulators on GaN and silicon carbide", "design": {"channel": "GaN", "host": "Sc", "guest": "Nb", "share": 0.4, "nitrogen": 0.2}, "what": "one periodic stack of amorphous Sc₀.₆Nb₀.₄O₁.₃₈N₀.₃₅ and GaN(0001), with two interfaces", "formula": "Ga120Nb16Sc24H18N136O61", "method": "Quenched from the melt with the learned potential PET-MAD, and partly relaxed in r²SCAN with the channel's inner planes held. The barriers use this stack's line-up, HSE06 edges for the channel, and dielectric-dependent PBE0 edges for the vibrating glass. The channel is two mirrored halves, whose backs are capped with hydrogen and face each other across a gap.", "check_against_measurements": {"summary": "Barriers for holes were compared with 18 photoemission values from three groups, mostly of simple oxides on GaN. A change of insulator within one group's values was 0.63 eV off, against 1.03 eV for predicting no change, but among the metal oxides alone it was hardly better than predicting no change. Barriers for electrons failed the same check (1.6 eV off, no better than no change), and oxynitrides, the interface's own dipole and the other properties are unchecked.", "properties": {"barrier for holes": {"bar": "missed, with an error in a change of 0.63 eV, where 0.5 was allowed and predicting no change gives 1.03", "least_change_taken_as_resolved": "0.65 eV"}}, "failed": {"barrier for electrons": "an error in a change of 1.63 eV, against a bar of 0.50 and 1.60 for predicting no change"}}, "known_limit": "Against 12 measured cases on GaN and SiC, ten of this method's conduction edges were within about 0.8 eV, as often high as low. MgO's was about 3 eV too low, and that of an oxide of Al and Ti 1.5 eV too high. So a change in the barrier for electrons between insulators was no better than predicting none.", "caveats": ["By our own rule, a cell is partly crystallised if its cations' strongest Bragg peak is over half a perfect crystal's. Glassy ones have 0.15 to 0.4 of it, and some lie between.", "The hybrid's gaps of these glasses can miss those of real films by about 2 eV either way. Silica's is 9.9 eV against a measured 8.9 (Afanas'ev and Stesmans, 2000), and MgO's barriers on GaN are 2.3 eV for holes and 0.1 for electrons, against a measured 1.2 and 2.8 (Supardan and colleagues, 2019)."], "quench_ps": 13.8, "partly_crystallised": false, "strongest_bragg_peak_of_the_cations": 0.305, "barriers_ev": {"electrons": 1.159, "holes": -0.194}, "r2scan_gap_at_one_k_point_ev": 1.502, "largest_force_left_ev_angstrom": 0.123, "structure_from_learned_potential": {"lattice_angstrom": [[9.567, 5.524, 0.0], [-9.567, 5.524, 0.0], [0.0, 0.0, 48.084]], "sites_fractional": [["Ga", 0.0048, 0.5023, 0.584], ["Ga", 0.1692, 0.8366, 0.5821], ["Ga", 0.0036, 0.0015, 0.5822], ["Ga", 0.1696, 0.3378, 0.5826], ["Ga", 0.3366, 0.6739, 0.5857], ["Ga", 0.3388, 0.1706, 0.5828], ["Ga", 0.4997, 0.5035, 0.5842], ["Ga", 0.6747, 0.8369, 0.5867], ["Ga", 0.5035, 0.0047, 0.5807], ["Ga", 0.6683, 0.3384, 0.5825], ["Ga", 0.8354, 0.6683, 0.5843], ["Ga", 0.8381, 0.1709, 0.5829], ["N", 0.1695, 0.6691, 0.5704], ["N", 0.3354, 0.0036, 0.569], ["N", 0.169, 0.1693, 0.5702], ["N", 0.3351, 0.5066, 0.5707], ["N", 0.5079, 0.8364, 0.5713], ["N", 0.5025, 0.3394, 0.5695], ["N", 0.6688, 0.6689, 0.5715], ["N", 0.8365, 0.0025, 0.5708], ["N", 0.6713, 0.1719, 0.5697], ["N", 0.8382, 0.5042, 0.5711], ["N", 0.0011, 0.8339, 0.5701], ["N", 0.0033, 0.3361, 0.5696], ["Ga", 0.1673, 0.6664, 0.5297], ["Ga", 0.3333, 0.0006, 0.5288], ["Ga", 0.167, 0.1671, 0.5294], ["Ga", 0.3339, 0.5013, 0.5299], ["Ga", 0.5012, 0.8326, 0.5301], ["Ga", 0.5002, 0.3344, 0.5293], ["Ga", 0.6668, 0.6671, 0.5302], ["Ga", 0.8329, 0.9998, 0.5298], ["Ga", 0.6676, 0.1677, 0.5291], ["Ga", 0.8344, 0.5009, 0.5298], ["Ga", 0.9999, 0.833, 0.5293], ["Ga", 0.0004, 0.3338, 0.5293], ["N", 0.0, 0.5, 0.5162], ["N", 0.1667, 0.8333, 0.5162], ["N", 0.0, 0.0, 0.5162], ["N", 0.1667, 0.3333, 0.5162], ["N", 0.3333, 0.6667, 0.5162], ["N", 0.3333, 0.1667, 0.5162], ["N", 0.5, 0.5, 0.5162], ["N", 0.6667, 0.8333, 0.5162], ["N", 0.5, 0.0, 0.5162], ["N", 0.6667, 0.3333, 0.5162], ["N", 0.8333, 0.6667, 0.5162], ["N", 0.8333, 0.1667, 0.5162], ["Ga", 0.0, 0.5, 0.4755], ["Ga", 0.1667, 0.8333, 0.4755], ["Ga", 0.0, 0.0, 0.4755], ["Ga", 0.1667, 0.3333, 0.4755], ["Ga", 0.3333, 0.6667, 0.4755], ["Ga", 0.3333, 0.1667, 0.4755], ["Ga", 0.5, 0.5, 0.4755], ["Ga", 0.6667, 0.8333, 0.4755], ["Ga", 0.5, 0.0, 0.4755], ["Ga", 0.6667, 0.3333, 0.4755], ["Ga", 0.8333, 0.6667, 0.4755], ["Ga", 0.8333, 0.1667, 0.4755], ["N", 0.1667, 0.6667, 0.4622], ["N", 0.3333, 1.0, 0.4622], ["N", 0.1667, 0.1667, 0.4622], ["N", 0.3333, 0.5, 0.4622], ["N", 0.5, 0.8333, 0.4622], ["N", 0.5, 0.3333, 0.4622], ["N", 0.6667, 0.6667, 0.4622], ["N", 0.8333, 1.0, 0.4622], ["N", 0.6667, 0.1667, 0.4622], ["N", 0.8333, 0.5, 0.4622], ["N", 0.0, 0.8333, 0.4622], ["N", 1.0, 0.3333, 0.4622], ["Ga", 0.1667, 0.6667, 0.4215], ["Ga", 0.3333, 1.0, 0.4215], ["Ga", 0.1667, 0.1667, 0.4215], ["Ga", 0.3333, 0.5, 0.4215], ["Ga", 0.5, 0.8333, 0.4215], ["Ga", 0.5, 0.3333, 0.4215], ["Ga", 0.6667, 0.6667, 0.4215], ["Ga", 0.8333, 1.0, 0.4215], ["Ga", 0.6667, 0.1667, 0.4215], ["Ga", 0.8333, 0.5, 0.4215], ["Ga", 0.0, 0.8333, 0.4215], ["Ga", 1.0, 0.3333, 0.4215], ["N", 0.0, 0.5, 0.4082], ["N", 0.1667, 0.8333, 0.4082], ["N", 0.0, 0.0, 0.4082], ["N", 0.1667, 0.3333, 0.4082], ["N", 0.3333, 0.6667, 0.4082], ["N", 0.3333, 0.1667, 0.4082], ["N", 0.5, 0.5, 0.4082], ["N", 0.6667, 0.8333, 0.4082], ["N", 0.5, 0.0, 0.4082], ["N", 0.6667, 0.3333, 0.4082], ["N", 0.8333, 0.6667, 0.4082], ["N", 0.8333, 0.1667, 0.4082], ["Ga", 0.0, 0.5, 0.3675], ["Ga", 0.1667, 0.8333, 0.3675], ["Ga", 0.0, 0.0, 0.3675], ["Ga", 0.1667, 0.3333, 0.3675], ["Ga", 0.3333, 0.6667, 0.3675], ["Ga", 0.3333, 0.1667, 0.3675], ["Ga", 0.5, 0.5, 0.3675], ["Ga", 0.6667, 0.8333, 0.3675], ["Ga", 0.5, 0.0, 0.3675], ["Ga", 0.6667, 0.3333, 0.3675], ["Ga", 0.8333, 0.6667, 0.3675], ["Ga", 0.8333, 0.1667, 0.3675], ["N", 0.1667, 0.6667, 0.3541], ["N", 0.3333, 1.0, 0.3541], ["N", 0.1667, 0.1667, 0.3541], ["N", 0.3333, 0.5, 0.3541], ["N", 0.5, 0.8333, 0.3541], ["N", 0.5, 0.3333, 0.3541], ["N", 0.6667, 0.6667, 0.3541], ["N", 0.8333, 1.0, 0.3541], ["N", 0.6667, 0.1667, 0.3541], ["N", 0.8333, 0.5, 0.3541], ["N", 0.0, 0.8333, 0.3541], ["N", 1.0, 0.3333, 0.3541], ["H", 0.3333, 1.0, 0.3329], ["H", 0.1667, 0.1667, 0.3329], ["H", 0.3333, 0.5, 0.3329], ["H", 0.5, 0.8333, 0.3329], ["H", 0.6667, 0.6667, 0.3329], ["H", 0.6667, 0.1667, 0.3329], ["H", 0.8333, 0.5, 0.3329], ["H", 0.0, 0.8333, 0.3329], ["H", 1.0, 0.3333, 0.3329], ["Ga", 0.0023, 0.4971, 0.9991], ["Ga", 0.1692, 0.8343, 0.0016], ["Ga", 0.0004, 0.9976, 0.0003], ["Ga", 0.1609, 0.3253, 0.9991], ["Ga", 0.3349, 0.6658, 0.998], ["Ga", 0.3309, 0.1672, 0.9986], ["Ga", 0.4991, 0.497, 0.0068], ["Ga", 0.6679, 0.8342, 0.0001], ["Ga", 0.4997, 0.0027, 0.0003], ["Ga", 0.6696, 0.3323, 0.9989], ["Ga", 0.8325, 0.6617, 0.0039], ["Ga", 0.833, 0.1677, 0.9991], ["N", 0.169, 0.6646, 0.0124], ["N", 0.3347, 0.0036, 0.0135], ["N", 0.1642, 0.1641, 0.0139], ["N", 0.3298, 0.496, 0.012], ["N", 0.4997, 0.8329, 0.0119], ["N", 0.5025, 0.3315, 0.0129], ["N", 0.6648, 0.6659, 0.0145], ["N", 0.8337, 0.001, 0.0128], ["N", 0.6672, 0.1668, 0.0136], ["N", 0.8355, 0.4962, 0.0137], ["N", 0.0002, 0.8307, 0.0142], ["N", 0.9998, 0.332, 0.0133], ["Ga", 0.1666, 0.6658, 0.0536], ["Ga", 0.334, 0.0011, 0.054], ["Ga", 0.1664, 0.1665, 0.054], ["Ga", 0.3307, 0.4993, 0.0542], ["Ga", 0.4998, 0.8335, 0.0535], ["Ga", 0.5004, 0.3309, 0.0544], ["Ga", 0.6674, 0.6681, 0.0554], ["Ga", 0.834, 0.0012, 0.0537], ["Ga", 0.6674, 0.1668, 0.0539], ["Ga", 0.8338, 0.4983, 0.0542], ["Ga", 0.001, 0.8341, 0.0547], ["Ga", 0.9996, 0.3329, 0.0537], ["N", 0.0, 0.5, 0.0673], ["N", 0.1667, 0.8333, 0.0673], ["N", 0.0, 0.0, 0.0673], ["N", 0.1667, 0.3333, 0.0673], ["N", 0.3333, 0.6667, 0.0673], ["N", 0.3333, 0.1667, 0.0673], ["N", 0.5, 0.5, 0.0673], ["N", 0.6667, 0.8333, 0.0673], ["N", 0.5, 0.0, 0.0673], ["N", 0.6667, 0.3333, 0.0673], ["N", 0.8333, 0.6667, 0.0673], ["N", 0.8333, 0.1667, 0.0673], ["Ga", 0.0, 0.5, 0.108], ["Ga", 0.1667, 0.8333, 0.108], ["Ga", 0.0, 0.0, 0.108], ["Ga", 0.1667, 0.3333, 0.108], ["Ga", 0.3333, 0.6667, 0.108], ["Ga", 0.3333, 0.1667, 0.108], ["Ga", 0.5, 0.5, 0.108], ["Ga", 0.6667, 0.8333, 0.108], ["Ga", 0.5, 0.0, 0.108], ["Ga", 0.6667, 0.3333, 0.108], ["Ga", 0.8333, 0.6667, 0.108], ["Ga", 0.8333, 0.1667, 0.108], ["N", 0.1667, 0.6667, 0.1213], ["N", 0.3333, 1.0, 0.1213], ["N", 0.1667, 0.1667, 0.1213], ["N", 0.3333, 0.5, 0.1213], ["N", 0.5, 0.8333, 0.1213], ["N", 0.5, 0.3333, 0.1213], ["N", 0.6667, 0.6667, 0.1213], ["N", 0.8333, 1.0, 0.1213], ["N", 0.6667, 0.1667, 0.1213], ["N", 0.8333, 0.5, 0.1213], ["N", 0.0, 0.8333, 0.1213], ["N", 1.0, 0.3333, 0.1213], ["Ga", 0.1667, 0.6667, 0.162], ["Ga", 0.3333, 1.0, 0.162], ["Ga", 0.1667, 0.1667, 0.162], ["Ga", 0.3333, 0.5, 0.162], ["Ga", 0.5, 0.8333, 0.162], ["Ga", 0.5, 0.3333, 0.162], ["Ga", 0.6667, 0.6667, 0.162], ["Ga", 0.8333, 1.0, 0.162], ["Ga", 0.6667, 0.1667, 0.162], ["Ga", 0.8333, 0.5, 0.162], ["Ga", 0.0, 0.8333, 0.162], ["Ga", 1.0, 0.3333, 0.162], ["N", 0.0, 0.5, 0.1754], ["N", 0.1667, 0.8333, 0.1754], ["N", 0.0, 0.0, 0.1754], ["N", 0.1667, 0.3333, 0.1754], ["N", 0.3333, 0.6667, 0.1754], ["N", 0.3333, 0.1667, 0.1754], ["N", 0.5, 0.5, 0.1754], ["N", 0.6667, 0.8333, 0.1754], ["N", 0.5, 0.0, 0.1754], ["N", 0.6667, 0.3333, 0.1754], ["N", 0.8333, 0.6667, 0.1754], ["N", 0.8333, 0.1667, 0.1754], ["Ga", 0.0, 0.5, 0.2161], ["Ga", 0.1667, 0.8333, 0.2161], ["Ga", 0.0, 0.0, 0.2161], ["Ga", 0.1667, 0.3333, 0.2161], ["Ga", 0.3333, 0.6667, 0.2161], ["Ga", 0.3333, 0.1667, 0.2161], ["Ga", 0.5, 0.5, 0.2161], ["Ga", 0.6667, 0.8333, 0.2161], ["Ga", 0.5, 0.0, 0.2161], ["Ga", 0.6667, 0.3333, 0.2161], ["Ga", 0.8333, 0.6667, 0.2161], ["Ga", 0.8333, 0.1667, 0.2161], ["N", 0.1667, 0.6667, 0.2294], ["N", 0.3333, 1.0, 0.2294], ["N", 0.1667, 0.1667, 0.2294], ["N", 0.3333, 0.5, 0.2294], ["N", 0.5, 0.8333, 0.2294], ["N", 0.5, 0.3333, 0.2294], ["N", 0.6667, 0.6667, 0.2294], ["N", 0.8333, 1.0, 0.2294], ["N", 0.6667, 0.1667, 0.2294], ["N", 0.8333, 0.5, 0.2294], ["N", 0.0, 0.8333, 0.2294], ["N", 1.0, 0.3333, 0.2294], ["H", 0.3333, 1.0, 0.2506], ["H", 0.1667, 0.1667, 0.2506], ["H", 0.3333, 0.5, 0.2506], ["H", 0.5, 0.8333, 0.2506], ["H", 0.6667, 0.6667, 0.2506], ["H", 0.6667, 0.1667, 0.2506], ["H", 0.8333, 0.5, 0.2506], ["H", 0.0, 0.8333, 0.2506], ["H", 1.0, 0.3333, 0.2506], ["O", 0.3991, 0.6349, 0.7429], ["Sc", 0.3404, 0.5299, 0.6449], ["Sc", 0.7713, 0.1276, 0.7486], ["Sc", 0.8078, 0.6039, 0.7432], ["Sc", 0.1769, 0.1752, 0.6412], ["O", 0.4972, 0.016, 0.6194], ["O", 0.3335, 0.2525, 0.7666], ["O", 0.23, 0.8279, 0.8132], ["O", 0.6594, 0.3996, 0.8028], ["O", 0.3923, 0.1264, 0.719], ["O", 0.1691, 0.3358, 0.622], ["Sc", 0.273, 0.5484, 0.7078], ["O", 0.1211, 0.3, 0.961], ["O", 0.7493, 0.3117, 0.8524], ["Sc", 0.8877, 0.9246, 0.7263], ["Nb", 0.0709, 0.7976, 0.7817], ["Nb", 0.422, 0.9602, 0.799], ["N", 0.8418, 0.2947, 0.6694], ["O", 0.1596, 0.4429, 0.6722], ["Sc", 0.536, 0.3238, 0.7698], ["O", 0.2885, 0.9247, 0.763], ["O", 0.5211, 0.0372, 0.9621], ["O", 0.4831, 0.5, 0.623], ["O", 0.1924, 0.0125, 0.9144], ["N", 0.6848, 0.5928, 0.8468], ["Nb", 0.8785, 0.842, 0.6438], ["O", 0.6343, 0.4012, 0.7331], ["O", 0.3558, 0.6569, 0.9598], ["O", 0.7243, 0.5182, 0.9027], ["O", 0.0129, 0.4791, 0.622], ["N", 0.8463, 0.3482, 0.9141], ["Sc", 0.6222, 0.6686, 0.6914], ["O", 0.0054, 0.1647, 0.6657], ["Sc", 0.3232, 0.7758, 0.7467], ["O", 0.9903, 0.1727, 0.9128], ["N", 0.3439, 0.6969, 0.6256], ["O", 0.3125, 0.1965, 0.9624], ["O", 0.2943, 0.7865, 0.9103], ["O", 0.196, 0.6815, 0.7135], ["O", 0.5995, 0.0137, 0.669], ["Nb", 0.8453, 0.8137, 0.9458], ["O", 0.4886, 0.6411, 0.9042], ["Sc", 0.7367, 0.3565, 0.6986], ["Nb", 0.0495, 0.428, 0.77], ["Nb", 0.1738, 0.8476, 0.9265], ["N", 0.8582, 0.2805, 0.7802], ["N", 0.6662, 0.7706, 0.8051], ["O", 0.9847, 0.7204, 0.9238], ["Sc", 0.7978, 0.0798, 0.6817], ["O", 0.3251, 0.3877, 0.7187], ["N", 0.9968, 0.9707, 0.9607], ["Sc", 0.3226, 0.4307, 0.762], ["Sc", 0.8495, 0.5134, 0.9401], ["O", 0.7531, 0.9382, 0.7541], ["O", 0.6019, 0.4885, 0.6794], ["Nb", 0.6598, 0.1589, 0.9385], ["N", 0.8981, 0.5597, 0.7081], ["N", 0.8783, 0.6714, 0.7884], ["O", 0.9883, 0.8138, 0.6737], ["O", 0.8231, 0.1845, 0.9604], ["Nb", 0.4724, 0.0293, 0.6974], ["Sc", 0.8105, 0.0093, 0.8946], ["Nb", 0.5865, 0.842, 0.8308], ["Sc", 0.6654, 0.1813, 0.6409], ["N", 0.1725, 0.4779, 0.9135], ["N", 0.197, 0.4508, 0.7938], ["O", 0.3197, 0.2846, 0.6692], ["O", 0.1933, 0.8497, 0.6203], ["O", 0.7302, 0.8487, 0.6244], ["N", 0.3101, 0.8971, 0.677], ["O", 0.0991, 0.0721, 0.7216], ["Sc", 0.7074, 0.2458, 0.811], ["O", 0.698, 0.8704, 0.8636], ["O", 0.691, 0.1765, 0.7166], ["O", 0.3414, 0.189, 0.6207], ["N", 0.0175, 0.7974, 0.738], ["O", 0.8507, 0.6902, 0.6234], ["O", 0.4367, 0.6324, 0.6802], ["Sc", 0.1088, 0.2414, 0.7057], ["O", 0.6514, 0.3334, 0.6207], ["O", 0.5387, 0.5268, 0.7767], ["O", 0.7836, 0.8694, 0.6811], ["O", 0.5684, 0.2064, 0.9065], ["Nb", 0.3395, 0.6446, 0.9212], ["N", 0.443, 0.81, 0.7858], ["Sc", 0.4471, 0.3203, 0.7032], ["O", 0.813, 0.6452, 0.9653], ["Nb", 0.0165, 0.3411, 0.9322], ["O", 0.1264, 0.6365, 0.7732], ["O", 0.5552, 0.2311, 0.6741], ["O", 0.8149, 0.8374, 0.9076], ["Nb", 0.6933, 0.6006, 0.8092], ["O", 0.6872, 0.339, 0.9603], ["Nb", 0.0529, 0.7321, 0.7034], ["Sc", 0.506, 0.351, 0.6434], ["O", 0.2005, 0.8483, 0.9638], ["O", 0.6965, 0.8181, 0.9626], ["O", 0.713, 0.7088, 0.7301], ["Nb", 0.718, 0.353, 0.8881], ["O", 0.8966, 0.1152, 0.7175], ["N", 0.1085, 0.3855, 0.7369], ["O", 0.5385, 0.1443, 0.7817], ["O", 0.9983, 0.4855, 0.9602], ["Nb", 0.9961, 0.3417, 0.6469], ["Sc", 0.5931, 0.7469, 0.7643], ["Sc", 0.6645, 0.6641, 0.8837], ["O", 0.8388, 0.1859, 0.6214], ["Nb", 0.3436, 0.8611, 0.6392], ["O", 0.4077, 0.7004, 0.8398], ["Sc", 0.1555, 0.1442, 0.9393], ["Sc", 0.23, 0.0649, 0.7489], ["N", 0.5786, 0.0171, 0.8248], ["Sc", 0.2663, 0.6505, 0.809], ["O", 0.0196, 0.9912, 0.6222], ["O", 0.6754, 0.0334, 0.914], ["O", 0.0955, 0.9724, 0.7834], ["O", 0.4859, 0.9172, 0.7245]]}, "structure_after_r2scan": {"lattice_angstrom": [[9.567, 5.524, 0.0], [-9.567, 5.524, 0.0], [0.0, 0.0, 48.084]], "sites_fractional": [["Ga", 0.0024, 0.5001, 0.5843], ["Ga", 0.1678, 0.8342, 0.5824], ["Ga", 0.0021, 0.9997, 0.5825], ["Ga", 0.1672, 0.3357, 0.583], ["Ga", 0.3345, 0.6705, 0.5866], ["Ga", 0.3359, 0.1683, 0.5831], ["Ga", 0.4979, 0.5022, 0.5843], ["Ga", 0.6742, 0.835, 0.5864], ["Ga", 0.5015, 0.0019, 0.5814], ["Ga", 0.6659, 0.3355, 0.5827], ["Ga", 0.8334, 0.6649, 0.5833], ["Ga", 0.835, 0.168, 0.5841], ["N", 0.1678, 0.6668, 0.5705], ["N", 0.3342, 0.0019, 0.5692], ["N", 0.167, 0.1676, 0.5702], ["N", 0.3329, 0.5043, 0.5707], ["N", 0.506, 0.834, 0.5715], ["N", 0.5002, 0.3372, 0.5697], ["N", 0.6673, 0.6669, 0.571], ["N", 0.836, 0.0021, 0.5708], ["N", 0.6694, 0.1691, 0.57], ["N", 0.8359, 0.5007, 0.5706], ["N", 0.0001, 0.8324, 0.57], ["N", 0.0, 0.333, 0.57], ["Ga", 0.1672, 0.6662, 0.53], ["Ga", 0.3334, 0.0006, 0.5291], ["Ga", 0.1668, 0.1671, 0.5296], ["Ga", 0.3334, 0.5012, 0.5301], ["Ga", 0.5009, 0.8323, 0.5304], ["Ga", 0.4999, 0.3343, 0.5295], ["Ga", 0.6664, 0.6669, 0.5302], ["Ga", 0.833, 0.0001, 0.53], ["Ga", 0.6675, 0.1672, 0.5295], ["Ga", 0.8341, 0.5003, 0.5298], ["Ga", 0.0, 0.833, 0.5294], ["Ga", 0.9999, 0.3332, 0.5297], ["N", 0.0, 0.5, 0.5162], ["N", 0.1667, 0.8333, 0.5162], ["N", 0.0, 0.0, 0.5162], ["N", 0.1667, 0.3333, 0.5162], ["N", 0.3333, 0.6667, 0.5162], ["N", 0.3333, 0.1667, 0.5162], ["N", 0.5, 0.5, 0.5162], ["N", 0.6667, 0.8333, 0.5162], ["N", 0.5, 0.0, 0.5162], ["N", 0.6667, 0.3333, 0.5162], ["N", 0.8333, 0.6667, 0.5162], ["N", 0.8333, 0.1667, 0.5162], ["Ga", 0.0, 0.5, 0.4755], ["Ga", 0.1667, 0.8333, 0.4755], ["Ga", 0.0, 0.0, 0.4755], ["Ga", 0.1667, 0.3333, 0.4755], ["Ga", 0.3333, 0.6667, 0.4755], ["Ga", 0.3333, 0.1667, 0.4755], ["Ga", 0.5, 0.5, 0.4755], ["Ga", 0.6667, 0.8333, 0.4755], ["Ga", 0.5, 0.0, 0.4755], ["Ga", 0.6667, 0.3333, 0.4755], ["Ga", 0.8333, 0.6667, 0.4755], ["Ga", 0.8333, 0.1667, 0.4755], ["N", 0.1667, 0.6667, 0.4622], ["N", 0.3333, 1.0, 0.4622], ["N", 0.1667, 0.1667, 0.4622], ["N", 0.3333, 0.5, 0.4622], ["N", 0.5, 0.8333, 0.4622], ["N", 0.5, 0.3333, 0.4622], ["N", 0.6667, 0.6667, 0.4622], ["N", 0.8333, 1.0, 0.4622], ["N", 0.6667, 0.1667, 0.4622], ["N", 0.8333, 0.5, 0.4622], ["N", 0.0, 0.8333, 0.4622], ["N", 1.0, 0.3333, 0.4622], ["Ga", 0.1667, 0.6667, 0.4215], ["Ga", 0.3333, 1.0, 0.4215], ["Ga", 0.1667, 0.1667, 0.4215], ["Ga", 0.3333, 0.5, 0.4215], ["Ga", 0.5, 0.8333, 0.4215], ["Ga", 0.5, 0.3333, 0.4215], ["Ga", 0.6667, 0.6667, 0.4215], ["Ga", 0.8333, 1.0, 0.4215], ["Ga", 0.6667, 0.1667, 0.4215], ["Ga", 0.8333, 0.5, 0.4215], ["Ga", 0.0, 0.8333, 0.4215], ["Ga", 1.0, 0.3333, 0.4215], ["N", 0.0, 0.5, 0.4082], ["N", 0.1667, 0.8333, 0.4082], ["N", 0.0, 0.0, 0.4082], ["N", 0.1667, 0.3333, 0.4082], ["N", 0.3333, 0.6667, 0.4082], ["N", 0.3333, 0.1667, 0.4082], ["N", 0.5, 0.5, 0.4082], ["N", 0.6667, 0.8333, 0.4082], ["N", 0.5, 0.0, 0.4082], ["N", 0.6667, 0.3333, 0.4082], ["N", 0.8333, 0.6667, 0.4082], ["N", 0.8333, 0.1667, 0.4082], ["Ga", 0.0, 0.5, 0.3675], ["Ga", 0.1667, 0.8333, 0.3675], ["Ga", 0.0, 0.0, 0.3675], ["Ga", 0.1667, 0.3333, 0.3675], ["Ga", 0.3333, 0.6667, 0.3675], ["Ga", 0.3333, 0.1667, 0.3675], ["Ga", 0.5, 0.5, 0.3675], ["Ga", 0.6667, 0.8333, 0.3675], ["Ga", 0.5, 0.0, 0.3675], ["Ga", 0.6667, 0.3333, 0.3675], ["Ga", 0.8333, 0.6667, 0.3675], ["Ga", 0.8333, 0.1667, 0.3675], ["N", 0.1667, 0.6667, 0.3541], ["N", 0.3333, 1.0, 0.3541], ["N", 0.1667, 0.1667, 0.3541], ["N", 0.3333, 0.5, 0.3541], ["N", 0.5, 0.8333, 0.3541], ["N", 0.5, 0.3333, 0.3541], ["N", 0.6667, 0.6667, 0.3541], ["N", 0.8333, 1.0, 0.3541], ["N", 0.6667, 0.1667, 0.3541], ["N", 0.8333, 0.5, 0.3541], ["N", 0.0, 0.8333, 0.3541], ["N", 1.0, 0.3333, 0.3541], ["H", 0.3333, 1.0, 0.3329], ["H", 0.1667, 0.1667, 0.3329], ["H", 0.3333, 0.5, 0.3329], ["H", 0.5, 0.8333, 0.3329], ["H", 0.6667, 0.6667, 0.3329], ["H", 0.6667, 0.1667, 0.3329], ["H", 0.8333, 0.5, 0.3329], ["H", 0.0, 0.8333, 0.3329], ["H", 1.0, 0.3333, 0.3329], ["Ga", 0.0009, 0.4972, 0.9984], ["Ga", 0.1687, 0.8344, 0.0012], ["Ga", 0.9996, 0.9976, 0.9996], ["Ga", 0.1593, 0.3249, 0.9987], ["Ga", 0.3341, 0.6659, 0.9977], ["Ga", 0.3297, 0.1674, 0.9982], ["Ga", 0.4985, 0.4976, 0.006], ["Ga", 0.6676, 0.8342, 0.9995], ["Ga", 0.4991, 0.003, 1.0], ["Ga", 0.669, 0.3324, 0.9985], ["Ga", 0.8315, 0.6619, 0.0034], ["Ga", 0.8323, 0.1687, 0.9984], ["N", 0.1684, 0.6647, 0.0123], ["N", 0.3341, 0.0039, 0.0134], ["N", 0.1631, 0.1639, 0.0138], ["N", 0.329, 0.4958, 0.012], ["N", 0.4995, 0.8332, 0.0118], ["N", 0.5017, 0.3319, 0.0127], ["N", 0.6641, 0.6662, 0.0145], ["N", 0.8331, 0.0016, 0.0125], ["N", 0.6668, 0.1671, 0.0135], ["N", 0.8348, 0.4965, 0.0136], ["N", 0.9997, 0.8307, 0.014], ["N", 0.9988, 0.3324, 0.0132], ["Ga", 0.1664, 0.6657, 0.0533], ["Ga", 0.3339, 0.0012, 0.0538], ["Ga", 0.1661, 0.1664, 0.0537], ["Ga", 0.3305, 0.4991, 0.0539], ["Ga", 0.4999, 0.8336, 0.0532], ["Ga", 0.5004, 0.331, 0.0541], ["Ga", 0.6672, 0.668, 0.0551], ["Ga", 0.834, 0.0014, 0.0533], ["Ga", 0.6673, 0.1669, 0.0536], ["Ga", 0.8338, 0.4984, 0.0539], ["Ga", 0.0009, 0.8341, 0.0543], ["Ga", 0.9993, 0.3329, 0.0534], ["N", 0.0, 0.5, 0.0673], ["N", 0.1667, 0.8333, 0.0673], ["N", 0.0, 0.0, 0.0673], ["N", 0.1667, 0.3333, 0.0673], ["N", 0.3333, 0.6667, 0.0673], ["N", 0.3333, 0.1667, 0.0673], ["N", 0.5, 0.5, 0.0673], ["N", 0.6667, 0.8333, 0.0673], ["N", 0.5, 0.0, 0.0673], ["N", 0.6667, 0.3333, 0.0673], ["N", 0.8333, 0.6667, 0.0673], ["N", 0.8333, 0.1667, 0.0673], ["Ga", 0.0, 0.5, 0.108], ["Ga", 0.1667, 0.8333, 0.108], ["Ga", 0.0, 0.0, 0.108], ["Ga", 0.1667, 0.3333, 0.108], ["Ga", 0.3333, 0.6667, 0.108], ["Ga", 0.3333, 0.1667, 0.108], ["Ga", 0.5, 0.5, 0.108], ["Ga", 0.6667, 0.8333, 0.108], ["Ga", 0.5, 0.0, 0.108], ["Ga", 0.6667, 0.3333, 0.108], ["Ga", 0.8333, 0.6667, 0.108], ["Ga", 0.8333, 0.1667, 0.108], ["N", 0.1667, 0.6667, 0.1213], ["N", 0.3333, 1.0, 0.1213], ["N", 0.1667, 0.1667, 0.1213], ["N", 0.3333, 0.5, 0.1213], ["N", 0.5, 0.8333, 0.1213], ["N", 0.5, 0.3333, 0.1213], ["N", 0.6667, 0.6667, 0.1213], ["N", 0.8333, 1.0, 0.1213], ["N", 0.6667, 0.1667, 0.1213], ["N", 0.8333, 0.5, 0.1213], ["N", 0.0, 0.8333, 0.1213], ["N", 1.0, 0.3333, 0.1213], ["Ga", 0.1667, 0.6667, 0.162], ["Ga", 0.3333, 1.0, 0.162], ["Ga", 0.1667, 0.1667, 0.162], ["Ga", 0.3333, 0.5, 0.162], ["Ga", 0.5, 0.8333, 0.162], ["Ga", 0.5, 0.3333, 0.162], ["Ga", 0.6667, 0.6667, 0.162], ["Ga", 0.8333, 1.0, 0.162], ["Ga", 0.6667, 0.1667, 0.162], ["Ga", 0.8333, 0.5, 0.162], ["Ga", 0.0, 0.8333, 0.162], ["Ga", 1.0, 0.3333, 0.162], ["N", 0.0, 0.5, 0.1754], ["N", 0.1667, 0.8333, 0.1754], ["N", 0.0, 0.0, 0.1754], ["N", 0.1667, 0.3333, 0.1754], ["N", 0.3333, 0.6667, 0.1754], ["N", 0.3333, 0.1667, 0.1754], ["N", 0.5, 0.5, 0.1754], ["N", 0.6667, 0.8333, 0.1754], ["N", 0.5, 0.0, 0.1754], ["N", 0.6667, 0.3333, 0.1754], ["N", 0.8333, 0.6667, 0.1754], ["N", 0.8333, 0.1667, 0.1754], ["Ga", 0.0, 0.5, 0.2161], ["Ga", 0.1667, 0.8333, 0.2161], ["Ga", 0.0, 0.0, 0.2161], ["Ga", 0.1667, 0.3333, 0.2161], ["Ga", 0.3333, 0.6667, 0.2161], ["Ga", 0.3333, 0.1667, 0.2161], ["Ga", 0.5, 0.5, 0.2161], ["Ga", 0.6667, 0.8333, 0.2161], ["Ga", 0.5, 0.0, 0.2161], ["Ga", 0.6667, 0.3333, 0.2161], ["Ga", 0.8333, 0.6667, 0.2161], ["Ga", 0.8333, 0.1667, 0.2161], ["N", 0.1667, 0.6667, 0.2294], ["N", 0.3333, 1.0, 0.2294], ["N", 0.1667, 0.1667, 0.2294], ["N", 0.3333, 0.5, 0.2294], ["N", 0.5, 0.8333, 0.2294], ["N", 0.5, 0.3333, 0.2294], ["N", 0.6667, 0.6667, 0.2294], ["N", 0.8333, 1.0, 0.2294], ["N", 0.6667, 0.1667, 0.2294], ["N", 0.8333, 0.5, 0.2294], ["N", 0.0, 0.8333, 0.2294], ["N", 1.0, 0.3333, 0.2294], ["H", 0.3333, 1.0, 0.2506], ["H", 0.1667, 0.1667, 0.2506], ["H", 0.3333, 0.5, 0.2506], ["H", 0.5, 0.8333, 0.2506], ["H", 0.6667, 0.6667, 0.2506], ["H", 0.6667, 0.1667, 0.2506], ["H", 0.8333, 0.5, 0.2506], ["H", 0.0, 0.8333, 0.2506], ["H", 1.0, 0.3333, 0.2506], ["O", 0.3771, 0.6273, 0.7437], ["Sc", 0.3307, 0.5156, 0.6462], ["Sc", 0.7161, 0.113, 0.7483], ["Sc", 0.7892, 0.6031, 0.7442], ["Sc", 0.1692, 0.1749, 0.6418], ["O", 0.4951, 0.0081, 0.62], ["O", 0.315, 0.2432, 0.7672], ["O", 0.2094, 0.8228, 0.814], ["O", 0.633, 0.3878, 0.803], ["O", 0.3593, 0.1174, 0.7172], ["O", 0.1625, 0.3325, 0.622], ["Sc", 0.2573, 0.5417, 0.7081], ["O", 0.1152, 0.2948, 0.9612], ["O", 0.7394, 0.3119, 0.852], ["Sc", 0.8602, 0.9269, 0.7329], ["Nb", 0.0512, 0.7928, 0.783], ["Nb", 0.403, 0.9519, 0.7994], ["N", 0.8311, 0.3025, 0.6698], ["O", 0.145, 0.4381, 0.6728], ["Sc", 0.5174, 0.3145, 0.7689], ["O", 0.2688, 0.9185, 0.7638], ["O", 0.5184, 0.0361, 0.9622], ["O", 0.4795, 0.499, 0.6226], ["O", 0.1932, 0.0141, 0.914], ["N", 0.6697, 0.5813, 0.8478], ["Nb", 0.8787, 0.8293, 0.6426], ["O", 0.6072, 0.409, 0.7327], ["O", 0.3538, 0.6547, 0.9599], ["O", 0.7212, 0.5175, 0.9038], ["O", 0.0016, 0.4746, 0.622], ["N", 0.8442, 0.3484, 0.9128], ["Sc", 0.6161, 0.657, 0.6918], ["O", 0.9975, 0.1609, 0.6661], ["Sc", 0.3061, 0.7712, 0.7473], ["O", 0.9849, 0.1688, 0.9128], ["N", 0.3377, 0.6872, 0.6264], ["O", 0.3098, 0.1967, 0.9623], ["O", 0.2846, 0.7811, 0.9104], ["O", 0.1791, 0.6785, 0.7143], ["O", 0.5985, 0.0153, 0.6714], ["Nb", 0.8461, 0.8141, 0.9448], ["O", 0.4805, 0.6352, 0.9044], ["Sc", 0.7153, 0.3669, 0.6968], ["Nb", 0.0228, 0.4211, 0.7702], ["Nb", 0.1701, 0.8483, 0.9263], ["N", 0.8309, 0.2714, 0.7791], ["N", 0.6392, 0.7555, 0.807], ["O", 0.9791, 0.7246, 0.9242], ["Sc", 0.7871, 0.0394, 0.6753], ["O", 0.2904, 0.3708, 0.7191], ["N", 0.9958, 0.9704, 0.9603], ["Sc", 0.2992, 0.4203, 0.763], ["Sc", 0.8438, 0.5125, 0.9397], ["O", 0.7254, 0.9368, 0.7585], ["O", 0.5985, 0.4779, 0.6794], ["Nb", 0.6539, 0.1573, 0.9378], ["N", 0.8766, 0.5636, 0.7089], ["N", 0.8546, 0.6655, 0.7887], ["O", 0.9907, 0.8131, 0.6726], ["O", 0.822, 0.187, 0.9601], ["Nb", 0.4661, 0.0347, 0.6988], ["Sc", 0.8034, 0.0062, 0.8931], ["Nb", 0.5594, 0.8311, 0.8314], ["Sc", 0.6555, 0.1779, 0.6426], ["N", 0.1681, 0.4724, 0.9146], ["N", 0.1725, 0.4431, 0.7937], ["O", 0.3202, 0.3041, 0.6669], ["O", 0.1908, 0.8456, 0.6205], ["O", 0.7329, 0.8464, 0.6233], ["N", 0.3147, 0.893, 0.6773], ["O", 0.0638, 0.0768, 0.7276], ["Sc", 0.6873, 0.2375, 0.8107], ["O", 0.6779, 0.8633, 0.8643], ["O", 0.654, 0.194, 0.7189], ["O", 0.3323, 0.1848, 0.6208], ["N", 0.0031, 0.799, 0.7393], ["O", 0.8465, 0.6767, 0.6222], ["O", 0.428, 0.6159, 0.6819], ["Sc", 0.0648, 0.2343, 0.7085], ["O", 0.6442, 0.3268, 0.6205], ["O", 0.5148, 0.519, 0.7774], ["O", 0.7712, 0.845, 0.6772], ["O", 0.5655, 0.2048, 0.907], ["Nb", 0.3338, 0.6415, 0.9213], ["N", 0.4189, 0.798, 0.7876], ["Sc", 0.4213, 0.3158, 0.7033], ["O", 0.8095, 0.6446, 0.9652], ["Nb", 0.0075, 0.3341, 0.9321], ["O", 0.1017, 0.63, 0.7743], ["O", 0.5347, 0.2203, 0.6727], ["O", 0.8134, 0.8392, 0.9069], ["Nb", 0.6713, 0.589, 0.8099], ["O", 0.6838, 0.338, 0.9603], ["Nb", 0.0372, 0.7301, 0.7049], ["Sc", 0.4992, 0.3476, 0.6428], ["O", 0.2001, 0.8489, 0.9637], ["O", 0.6969, 0.8161, 0.9624], ["O", 0.6965, 0.7134, 0.7315], ["Nb", 0.7121, 0.354, 0.8875], ["O", 0.8417, 0.0875, 0.7146], ["N", 0.0804, 0.3861, 0.7365], ["O", 0.5265, 0.1326, 0.78], ["O", 0.9928, 0.4848, 0.9599], ["Nb", 0.981, 0.339, 0.6479], ["Sc", 0.5684, 0.7366, 0.766], ["Sc", 0.6569, 0.6647, 0.8831], ["O", 0.8279, 0.1753, 0.6229], ["Nb", 0.3394, 0.8539, 0.6396], ["O", 0.3813, 0.6916, 0.8415], ["Sc", 0.1536, 0.1454, 0.9386], ["Sc", 0.2058, 0.0566, 0.7494], ["N", 0.5566, 0.0106, 0.8258], ["Sc", 0.2409, 0.6402, 0.8101], ["O", 0.0181, 0.9879, 0.6221], ["O", 0.6739, 0.031, 0.9149], ["O", 0.0759, 0.9665, 0.7853], ["O", 0.4792, 0.9284, 0.7284]]}, "definitions": "The barrier for holes is the channel's valence edge less the insulator's, and that for electrons is the insulator's conduction edge less the channel's. By our own rule, the glass's valence edge passes over one filled level for every 20 anions, which in oxides usually puts it 0.2 to 0.7 eV under the highest, and with nitrogen can put it further. Its conduction edge passes over up to as many empty levels that are spread over fewer than ten atoms.", "run_times": ["r²SCAN and HSE06 on the channel's crystal (4 atoms): 11 s on 16 vCPUs (Intel Xeon).", "melt, quench and vibrations of the glass with PET-MAD, 6 runs (109 atoms): 1,746 to 2,359 s each on 4 vCPUs (AMD EPYC).", "r²SCAN relaxation of the glass in the DFT code, 6 runs (109 atoms): 210 to 830 s each on 16 vCPUs (Intel Xeon).", "levels of the glass in the DFT code, once with HSE06 and twice with dielectric-dependent PBE0, 6 runs (109 atoms): 312 to 743 s each on 16 vCPUs (Intel Xeon).", "melt and quench of the insulator on the channel with PET-MAD, 10 runs (285 atoms): 1,357 to 1,945 s each on 16 vCPUs (AMD EPYC).", "r²SCAN relaxation of the stack in the DFT code, 10 runs (375 atoms): 608 to 1,075 s each on 16 vCPUs (Intel Xeon)."]}